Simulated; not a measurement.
{"series": "decomposition of an adsorbed fragment, as the site changes (reaction: GaCH₃* → Ga* + CH₃*; crystal: Si₀.₅Ge₀.₅; face: (001)-2×1; cover of the other sites: none; strain: that of growth on Si)", "what_changes": "the site", "about": "These values are gathered from the members' own records, and the series may have further members that aren't given here. A pair of members is compared in the methods that have both. The methods disagree on it if two put it in opposite orders, each by more than any stated margin, and it's otherwise too close to tell if one is within that margin. Signs are counted likewise. A percentage is null where the mean size is within the margin. Agreement between methods doesn't show that they're right.", "quantities": [{"quantity": "the reaction energy, in eV", "methods_and_checks": ["Plane-wave PAW DFT on slabs in the DFT code, with no zero-point terms. A learned potential proposed the structures, r²SCAN+rVV10 converged them, and any other method is a single point on those. This sort of step missed our check against measurements. Against a barrier that we estimated from the measured lifetime of SiH₃ on Si(001) and an assumed prefactor, with zero-point terms added and the lowest of our mechanisms, r²SCAN+rVV10 was 0.34 eV too low (36% of its size). On the same structures the error was 0.34 eV (37%) in HSE06-D3(BJ), 0.53 eV (56%) in rev-vdW-DF2, 0.40 eV (43%) in RPBE. RPBE has no dispersion term, so can put a state that dispersion binds, as it does a large adsorbed molecule, far too high. The methods' agreement is therefore also counted without it."], "members": [{"member": "bridging neighbouring atoms of two dimers in one row (Si and Si)", "note": "Its own record lists a doubt.", "r²SCAN+rVV10": -0.54, "HSE06-D3(BJ)": -0.51, "rev-vdW-DF2": -0.52, "RPBE": -0.43}, {"member": "bridging the two atoms of one dimer (Si and Si)", "note": "Its own record lists a doubt. ", "r²SCAN+rVV10": -1.05, "HSE06-D3(BJ)": -1.16, "rev-vdW-DF2": -1.27, "RPBE": -0.98}], "agreement": {"margin": 0.03, "all methods but RPBE": {"on_each_member's_sign": {"agree": 2, "disagree": 0}, "on_each_pair's_order": {"agree": 1, "disagree": 0}}, "all methods": {"on_each_member's_sign": {"agree": 2, "disagree": 0}, "on_each_pair's_order": {"agree": 1, "disagree": 0}}, "HSE06-D3(BJ) against r²SCAN+rVV10": {"on_each_member's_sign": {"agree": 2, "disagree": 0}, "on_each_pair's_order": {"agree": 1, "disagree": 0}, "mean_difference": -0.04, "mean_absolute_difference_as_percent_of_the_mean_size": 8.8, "mean_absolute_difference_in_changes_between_members_as_percent_of_their_mean_size": 27.5}, "rev-vdW-DF2 against r²SCAN+rVV10": {"on_each_member's_sign": {"agree": 2, "disagree": 0}, "on_each_pair's_order": {"agree": 1, "disagree": 0}, "mean_difference": -0.1, "mean_absolute_difference_as_percent_of_the_mean_size": 15.1, "mean_absolute_difference_in_changes_between_members_as_percent_of_their_mean_size": 47.1}, "RPBE against r²SCAN+rVV10": {"on_each_member's_sign": {"agree": 2, "disagree": 0}, "on_each_pair's_order": {"agree": 1, "disagree": 0}, "mean_difference": 0.09, "mean_absolute_difference_as_percent_of_the_mean_size": 11.3, "mean_absolute_difference_in_changes_between_members_as_percent_of_their_mean_size": 7.8}}}]}